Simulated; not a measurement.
{"material": "amorphous Si₅₀Hf₂₇Al₂₃ oxynitride with 50% N", "nominal_atomic_percent": {"Al": 9.17, "Hf": 10.77, "N": 30.06, "O": 30.06, "Si": 19.94}, "how_its_cells_were_made": "The learned potential PET-MAD-S 1.6 cooled 6 melts of about 102 atoms (starting temperature 3900 to 4500 K) at 86 to 98 K/ps, with its pressure corrected to DFT's, to 45% of their starting temperature, and then to 300 K in a few ps. VASP, in r²SCAN+rVV10 without spin, then relaxed each glass's atoms and volume at 0 K. Springs kept the hot anions from pairing. So fast a quench leaves more disorder than a real glass has, and the composition may really crystallise or unmix.", "cell": "Number 6 of 6. One cell's values scatter about the glass's.", "atoms_in_the_cell": {"Al": 9, "Hf": 11, "N": 31, "O": 31, "Si": 21}, "structure": {"method": "A learned potential's quench, last relaxed in r²SCAN+rVV10 by our DFT code.", "cubic_cell_side_angstrom": 10.744, "positions_angstrom": {"Al": [[4.26, 5.56, 2.03], [9.92, 8.19, 0.37], [6.6, 5.22, 0.78], [6.04, 9.92, 10.69], [2.66, 8.14, 3.52], [10.55, 7.86, 4.85], [1.33, 7.84, 9.53], [3.69, 4.56, 6.17], [2.85, 8.8, 0.9]], "Hf": [[1.72, 6.99, 6.87], [7.38, 0.36, 3.9], [9.24, 3.34, 8.45], [4.63, 2.69, 3.48], [3.9, 6.11, 9.34], [2.95, 2.67, 0.89], [10.48, 3.2, 1.24], [8.73, 5.84, 6.18], [3.42, 9.88, 8.23], [4.63, 10.57, 5.29], [6.67, 9.86, 7.39]], "N": [[0.29, 0.69, 8.98], [5.94, 6.82, 5.31], [2.93, 6.84, 2.14], [3.32, 3.96, 9.77], [8.73, 9.72, 7.89], [4.78, 4.32, 4.76], [3.7, 6.22, 6.98], [5.33, 0.49, 3.43], [1.32, 2.11, 6.63], [10.22, 7.86, 9.37], [9.86, 10.12, 0.47], [0.81, 3.46, 8.58], [1.78, 6.06, 8.93], [6.94, 3.44, 0.81], [1.02, 0.77, 4.18], [1.22, 4.61, 0.58], [0.91, 1.36, 1.12], [9.04, 4.35, 2.38], [7.93, 10.04, 2.32], [6.69, 9.56, 5.14], [8.93, 7.32, 1.73], [7.2, 0.67, 0.03], [3.54, 3.92, 2.25], [3.08, 1.23, 2.44], [10.29, 7.35, 6.6], [7.95, 7.24, 7.64], [1.98, 8.59, 7.94], [4.84, 1.7, 0.89], [2.02, 9.47, 2.44], [3.03, 1.37, 8.88], [4.84, 8.81, 6.96]], "O": [[9.38, 6.56, 4.28], [4.12, 3.35, 7.29], [4.52, 9.78, 1.05], [0.37, 5.93, 2.68], [3.35, 7.87, 10.15], [5.65, 2.54, 9.28], [6.01, 5.42, 2.7], [4.96, 5.76, 0.38], [2.79, 10.62, 6.3], [10.04, 9.38, 4.26], [1.85, 4.72, 6.04], [5.41, 9.97, 9.09], [8.9, 1.64, 7.68], [6.97, 8.52, 0.38], [1.59, 7.63, 4.83], [4.28, 8.66, 4.19], [8.87, 1.78, 1.85], [10.67, 10.69, 6.45], [7.55, 4.82, 4.94], [7.85, 4.72, 7.95], [6.87, 2.54, 3.39], [3.51, 1.77, 4.97], [9.05, 1.07, 4.72], [9.55, 3.17, 10.35], [5.71, 6.4, 8.3], [1.79, 9.78, 10.44], [6.48, 7.89, 2.92], [0.93, 7.45, 0.62], [10.06, 4.25, 6.64], [7.54, 5.92, 10.24], [5.75, 0.7, 6.67]], "Si": [[8.52, 0.27, 1.05], [9.8, 0.26, 7.8], [5.91, 8.25, 4.38], [9.41, 8.12, 7.94], [7.6, 8.41, 1.87], [0.52, 0.11, 10.62], [1.46, 6.15, 1.51], [6.24, 2.1, 0.02], [10.32, 0.09, 4.87], [2.09, 1.15, 5.48], [4.49, 0.43, 1.96], [1.47, 1.77, 8.34], [7.83, 3.13, 2.22], [4.11, 2.74, 8.75], [1.65, 0.37, 2.59], [7.3, 6.12, 8.69], [5.07, 7.15, 6.78], [6.09, 5.29, 4.44], [9.46, 6.0, 2.71], [0.87, 3.73, 6.81], [1.67, 4.55, 9.64]]}}, "density": {"method": "The volume that VASP's r²SCAN+rVV10 gave after the learned potential's quench.", "known_error": "It was 4% from the measured density (root mean square) in 45 oxide glasses and dense films.", "g_per_cm3": 4.99}, "thermal_conductivity": {"method": "Calculated by the harmonic theory of Allen and Feldman, in r²SCAN+rVV10 without spin, by our plane-wave PAW DFT code. That relaxed the cell's atoms again at its volume, to 0.003 eV/Å, and found its force constants by perturbation theory, at 500 eV and Γ. They were interpolated to 4×4×4 wavevectors, with the long-ranged forces of the Born charges. A mode's diffusivity sums its couplings to the others by the heat flux, and we gave that sum's delta function a Gaussian's standard deviation of 1.5 meV, which is four spacings of the lower half of the modes. The modes have Bose–Einstein statistics, and the structure is frozen at every temperature. Anharmonicity, the long free paths of sound waves, any electrons' heat and a film's interfaces are left out.", "known_error": "It usually reads low, and it failed its check on films. For about 55 bulk oxide glasses at room temperature, it gave a median 0.8 of the measured value, and 0.65 to 1.1 for eight in ten. About a quarter of those were measured as diffusivities, which we multiplied by our own heat capacities. For 19 oxide and nitride films the median was 0.8 too, but that range was 0.5 to 1.6, and it predicted the changes between one laboratory's films no better than assuming none. In–Zn and In–Ga–Zn oxides read 0.45 to 0.75, and no oxide of Hf or Zr could be checked. Other temperatures are nearly unchecked, and the cold values can be much lower still, as Si₃N₄'s was at 100 K.", "at_300_k_w_per_m_k": 0.789, "along_x_y_and_z_at_300_k_w_per_m_k": [0.763, 0.811, 0.792], "by_temperature_w_per_m_k": {"100 K": 0.317, "150 K": 0.482, "200 K": 0.612, "250 K": 0.712, "300 K": 0.789, "400 K": 0.893, "500 K": 0.957, "600 K": 0.997}}, "dielectric_response": {"method": "Perturbation theory in r²SCAN+rVV10 by our DFT code, on a shifted 2×2×2 mesh, with the ions' part from the harmonic modes at Γ. One soft mode can dominate that part in a cell.", "known_error": "These weren't themselves checked against measurements. In 356 oxide cells both constants were a median 2% above those of a method in VASP, whose static constant erred by about 25% against measured oxides. That one was 1.6 to 1.8 times too high for five of nine films with much La or Zr, and only 0.4 to 0.6 of the four highest measured constants, those of Nb₂O₅, SrTa₂O₆, LaLuO₃ and a bismuth borate.", "electronic_dielectric_constant": 3.9, "static_dielectric_constant": 10.5, "mean_born_charges_e": {"Al": 2.89, "Hf": 4.35, "N": -2.49, "O": -2.08, "Si": 3.24}}, "run_times": ["r²SCAN+rVV10 relaxation, perturbation theory with a field and Allen–Feldman sums in our DFT code (103 atoms): 450 s on 16 vCPUs (AMD EPYC)."]}